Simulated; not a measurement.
{"formula": "Cd3Te2Se", "space_group": "Cc", "property": "lattice thermal conductivity", "of": {"temperature_K": 300}, "method": {"name": "the phonons' Boltzmann equation with three-phonon, four-phonon and isotope scattering, and wave-like tunnelling between branches, on forces from r²SCAN+rVV10", "program": "The DFT code, phono3py 4.13 and FourPhonon 1.3, with our own scripts for the force constants", "known_error": "In our test of r²SCAN near 300 K on 44 crystals that are bonded in three dimensions, it lay typically 13% above single crystals' measured values and 50% above polycrystals', and one in ten was off by a factor of 2."}, "notes": ["Te and Se are ordered here on sites with like surroundings, over which a real sample may mix them at random. The conductivity is the ordered model's. Scattering by disorder is left out, so the disordered alloy's may be several times lower, above all where it mixes unlike masses.", "The conductivity is a mean over directions, for the perfect lattice as it is at 0 K, whether or not that survives to this temperature.", "The force constants were fitted to the forces in 142 randomly displaced supercells, with Born charges found by perturbation theory with r²SCAN.", "The strongest bonds set the cubic forces' share, which says little of a loosely held atom.", "The carriers' medians are weighted by the heat that each mode carries, and that of the free path needn't be the product of the other two. These medians follow whichever modes still carry the heat, so more scattering can raise them.", "Branches are counted from the lowest at each wavevector.", "The phonons' mesh has 810 wavevectors, and a listed mode's share of the heat is that of all its equivalent wavevectors together. The modes nearest Γ also stand for the longer waves that the mesh misses, so their shares, and those of the lowest frequencies, depend on the mesh. The four-phonon rates are sampled at random, so the lifetime and share of a mode that is scattered mostly that way can be far off.", "Tunnelling between branches is in the conductivity, and is left out of the shares of the heat and of the medians.", "The grains' walls are taken to scatter every phonon. The values by axis within one grain have the bulk crystal's tunnelling.", "An element's sites are numbered in the order in which the structure lists them.", "Wavevectors q are in the reciprocal axes of the conventional cell.", "The values leave out spin–orbit coupling.", "The remaining notes are on the crystal's structure and ground state.", "Without spin–orbit coupling, a narrow gap in r²SCAN+rVV10 of a compound of Sb, Te, Hg or Tl can be too wide as well as too narrow.", "With spin–orbit coupling a gap in r²SCAN+rVV10 is usually too narrow, so it needn't be nearer the real one than the gap without."], "values": {"conductivity_W_per_m_K": 3.4, "conductivity_by_axis_W_per_m_K": {"a": 3.6, "b": 3.1, "c": 3.6}, "principal_conductivities_W_per_m_K": [3.1, 3.5, 3.7], "isotopically_pure_conductivity_W_per_m_K": 3.4, "conductivity_in_100_nm_grains_W_per_m_K": 1.6, "conductivity_by_axis_within_one_100_nm_grain_W_per_m_K": {"a": 1.7, "b": 1.6, "c": 1.7}, "frequency_below_which_heat_is_carried_in_100_nm_grains_cm-1": {"50%": 28, "90%": 83}, "percent_of_heat_by_the_lowest_three_branches_in_100_nm_grains": 56, "lattice_thermal_diffusivity_mm2_per_s": 2.8, "isochoric_heat_capacity_MJ_per_m3_K": 1.24, "heat_carriers": {"median_free_path_nm": 170, "median_speed_km_per_s": 1.7, "median_lifetime_ps": 94, "percent_of_heat_capacity_that_carries_half_the_heat": 0.49}, "frequency_below_which_heat_is_carried_cm-1": {"50%": 20, "90%": 55}, "percent_of_heat_by_frequency_cm-1": {"0 to 20": 50, "20 to 30": 27, "30 to 40": 7, "40 to 50": 5, "50 to 60": 3, "60 to 70": 2, "70 to 80": 1, "80 to 90": 2, "over 90": 3}, "percent_of_heat_by_branch": {"1": 28, "2": 28, "3": 23, "4": 2, "5": 1, "6": 1, "7 to 36": 18}, "modes_that_carry_the_most_heat": [{"branch": 3, "at": "q = (1/9, 0, 0)", "equivalent_wavevectors": 2, "frequency_cm-1": 18, "speed_km_per_s": 3.6, "lifetime_ps": 220, "percent_of_heat": 4.1}, {"branch": 3, "at": "q = (0, 1/5, 0)", "equivalent_wavevectors": 2, "frequency_cm-1": 17, "speed_km_per_s": 3.3, "lifetime_ps": 210, "percent_of_heat": 3.5}, {"branch": 3, "at": "q = (0, 0, 1/9)", "equivalent_wavevectors": 2, "frequency_cm-1": 18, "speed_km_per_s": 3.6, "lifetime_ps": 180, "percent_of_heat": 3.4}, {"branch": 3, "at": "q = (1/9, 1/5, 0)", "equivalent_wavevectors": 4, "frequency_cm-1": 23, "speed_km_per_s": 3.3, "lifetime_ps": 120, "percent_of_heat": 3.1}, {"branch": 3, "at": "q = (1/9, 0, −1/9)", "equivalent_wavevectors": 2, "frequency_cm-1": 18, "speed_km_per_s": 3.1, "lifetime_ps": 210, "percent_of_heat": 2.9}, {"branch": 3, "at": "q = (0, 1/5, 1/9)", "equivalent_wavevectors": 4, "frequency_cm-1": 23, "speed_km_per_s": 3.2, "lifetime_ps": 71, "percent_of_heat": 1.9}, {"branch": 3, "at": "q = (1/9, 1/5, −1/9)", "equivalent_wavevectors": 4, "frequency_cm-1": 27, "speed_km_per_s": 3.4, "lifetime_ps": 58, "percent_of_heat": 1.7}, {"branch": 2, "at": "q = (1/9, 1/5, 0)", "equivalent_wavevectors": 4, "frequency_cm-1": 13, "speed_km_per_s": 1.9, "lifetime_ps": 180, "percent_of_heat": 1.6}], "heat_capacity_weighted_anharmonic_linewidth_percent_of_frequency": 3.5, "cubic_forces_at_classical_thermal_displacements_percent_of_harmonic": 25, "four_phonon_percent_of_heat_carrying_phonons_scattering": 29, "tunnelling_percent_of_conductivity": 4}, "structure": {"cell": {"a": 7.808, "b": 13.531, "c": 7.801, "beta": 109.37}, "sites": [["Cd", "4a", 0, 0.0756, 0], ["Cd", "4a", 0.0038, 0.2404, 0.5182], ["Cd", "4a", 0.0236, 0.4164, 0.0196], ["Te", "4a", 0.3831, 0.0846, 0.1373], ["Te", "4a", 0.3844, 0.2533, 0.6368], ["Se", "4a", 0.3839, 0.42, 0.138]], "relaxed_in": "r²SCAN+rVV10", "starting_structure": "a calculated one from the Alexandria database"}, "ground_state": {"method": "r²SCAN+rVV10", "program": "dft", "energy_above_hull_meV_per_atom": 7, "magnetic_order": "none"}, "notes_on_the_results": {"notes": ["The direction of the lowest principal value lies along b.", "The conductivity would be 49% higher without four-phonon scattering, and unchanged in the relaxation-time approximation.", "Our own correction for the longest sound waves, which phono3py's mesh samples poorly, gives 15% of the conductivity.", "Tunnelling isn't calculated again for the mean values without four-phonon scattering, with one isotope of each element and in grains, but is held at 0.15 W/(m K).", "By the fitted force constants, the lowest optical mode at Γ is 27 cm⁻¹, moving the atoms mostly along b, with 56% of its kinetic energy on Cd (20% on Cd3 and 19% on Cd2) and 35% on Te (18% on Te2 and 17% on Te1); and the lowest mode of the waves that double the cell, at q = (0, 0, 1/2), is 24 cm⁻¹, with 54% of its kinetic energy on Cd (20% on Cd2 and 18% on Cd3) and 36% on Te (19% on Te1 and 18% on Te2). Under 40 cm⁻¹ the fit can be off by tens of cm⁻¹, and can hide a weak instability.", "A separate calculation of its harmonic spectrum, by frozen waves, found no imaginary mode at its own wavevectors."]}, "run_times": {"this_property": ["Drawing of randomly displaced supercells: 1 s on 4 vCPUs (AMD EPYC).", "r²SCAN+rVV10 single point, 146 runs: from 13 s (36 atoms, 6 k-points) to 94 s (60 atoms, 9 k-points) on 16 vCPUs (AMD EPYC), summing to 78 min.", "r²SCAN DFPT permittivity and Born charges with their ground state (12 atoms, 4×4×4 k-mesh, 6×6×6 k-mesh for the density and further k-points of its own for the field's response): 8.2 min on 16 vCPUs (Intel Xeon).", "phono3py and FourPhonon, phonon Boltzmann transport with three-phonon scattering and randomly sampled four-phonon processes, after a fit of force constants to given forces (12 atoms, 810 three-phonon q-points): 8.0 min on 16 vCPUs (AMD EPYC).", "Together these used 25 vCPU-hours."]}}